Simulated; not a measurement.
{"series": "Loss of Me from BMeₙF₃₋ₙ as a radical, in the gas", "what_changes": "the number of Me ligands, n", "about": "These values are gathered from the members' own records, and the series may have further members that aren't given here. A pair of members is compared in the methods that have both. The methods disagree on it if two put it in opposite orders, each by more than any stated margin, and it's otherwise too close to tell if one is within that margin. Signs are counted likewise. A percentage is null where the mean size is within the margin. Agreement between methods doesn't show that they're right.", "quantities": [{"quantity": "the reaction's enthalpy at 298 K, in kJ/mol", "methods_and_checks": ["Single points, in Gaussian bases, on PBE0-D3(BJ) structures, with shared vibrational and spin–orbit terms. CCSD(T) is in a triple-zeta basis, with MP2's correction to quadruple zeta. A member may never have been made. The check that follows covers only the members that are marked as within it. On 36 measured main-group bond enthalpies (nearly all to H, halogens or alkyls, and none of them to Ga or In), ωB97M-V is off by a mean of 10 kJ/mol (3.1%), and passes the marks that were set beforehand."], "members": [{"member": "BMeF2", "ωB97M-V": 467.6, "PBE0-D3(BJ)": 448.7, "r²SCAN-D4": 428.3, "ωB97M(2)": 462.7, "CCSD(T)": 455.7}, {"member": "BMe2F", "ωB97M-V": 450.1, "PBE0-D3(BJ)": 431.8, "r²SCAN-D4": 411.7, "ωB97M(2)": 447.2, "CCSD(T)": 438.8}, {"member": "BMe3", "ωB97M-V": 439.2, "PBE0-D3(BJ)": 420.7, "r²SCAN-D4": 399.6, "ωB97M(2)": 437.4, "CCSD(T)": 428.7}], "agreement": {"margin": 4.0, "all methods": {"on_each_member's_sign": {"agree": 3, "disagree": 0}, "on_each_pair's_order": {"agree": 3, "disagree": 0}}, "PBE0-D3(BJ) against ωB97M-V": {"on_each_member's_sign": {"agree": 3, "disagree": 0}, "on_each_pair's_order": {"agree": 3, "disagree": 0}, "mean_difference": -18.6, "mean_absolute_difference_as_percent_of_the_mean_size": 4.1, "mean_absolute_difference_in_changes_between_members_as_percent_of_their_mean_size": 2.1}, "r²SCAN-D4 against ωB97M-V": {"on_each_member's_sign": {"agree": 3, "disagree": 0}, "on_each_pair's_order": {"agree": 3, "disagree": 0}, "mean_difference": -39.1, "mean_absolute_difference_as_percent_of_the_mean_size": 8.6, "mean_absolute_difference_in_changes_between_members_as_percent_of_their_mean_size": 4.2}, "ωB97M(2) against ωB97M-V": {"on_each_member's_sign": {"agree": 3, "disagree": 0}, "on_each_pair's_order": {"agree": 3, "disagree": 0}, "mean_difference": -3.2, "mean_absolute_difference_as_percent_of_the_mean_size": 0.7, "mean_absolute_difference_in_changes_between_members_as_percent_of_their_mean_size": 10.9}, "CCSD(T) against ωB97M-V": {"on_each_member's_sign": {"agree": 3, "disagree": 0}, "on_each_pair's_order": {"agree": 3, "disagree": 0}, "mean_difference": -11.2, "mean_absolute_difference_as_percent_of_the_mean_size": 2.5, "mean_absolute_difference_in_changes_between_members_as_percent_of_their_mean_size": 4.9}}}, {"quantity": "the length of the bond that breaks, in Å", "methods_and_checks": ["Relaxed in PBE0-D3(BJ), in the DFT code. On 33 measured gas-phase bond lengths, PBE0-D3(BJ) is off by a mean of 0.009 Å (0.5%), and passes the marks that were set beforehand."], "members": [{"member": "BMeF2", "PBE0-D3(BJ)": 1.554}, {"member": "BMe2F", "PBE0-D3(BJ)": 1.562}, {"member": "BMe3", "PBE0-D3(BJ)": 1.568}]}]}